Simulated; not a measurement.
{"formula": "Rb2CeBr2Cl4", "space_group": "I4/mmm", "property": "refractive index and optical absorption", "method": {"name": "r²SCAN+rVV10 by independent particles, moved to HSE06's gap, without excitons, local fields, phonons or spin–orbit coupling", "program": "dft", "known_error": "In our tests on 54 crystals with direct gaps over 1.2 eV, it missed the refractive index measured below the gap by 3% on average, while Abbe numbers were about a quarter too high, and absorption near the edge was often only half the measured."}, "notes": ["r²SCAN+rVV10 misplaces the f levels of Ce, so the transitions from or to them are unreliable.", "The onsets share the error of HSE06's gap. In our three tests on gaps that end in an empty f level, HSE06 without spin–orbit coupling lay 0 to 1.1 eV above the measured optical gap.", "The remaining notes are on the crystal's structure and ground state.", "The gap of a halide in r²SCAN+rVV10 is typically 25 to 35% too narrow, by our tests."], "caution": "Some of these results are doubtful; see the notes after them.", "values": {"refractive_index_at_long_wavelengths": 1.81, "electronic_permittivity": 3.29, "refractive_index_at_589_nm": 1.89, "refractive_index_at_589_nm_by_polarisation": {"across c": 1.86, "along c": 1.94}, "birefringence_at_long_wavelengths": 0.051, "birefringence_at_589_nm": 0.075, "abbe_number": 12, "onset_of_direct_absorption_at_1_per_μm_eV": 3.14, "onset_above_band_gap_eV": 0.23, "onset_of_direct_absorption_at_10_per_μm_eV": 3.44, "direct_absorption_at_589_nm_per_μm": 0, "efficiency_of_an_ideal_solar_cell_0.5_μm_thick_by_direct_absorption_percent": 2.9}, "structure": {"cell": {"a": 7.356, "c": 10.623}, "sites": [["Rb", "4d", 0, 0.5, 0.25], ["Ce", "2a", 0, 0, 0], ["Br", "4e", 0, 0, 0.2611], ["Cl", "8h", 0.2504, 0.2504, 0]], "relaxed_in": "r²SCAN+rVV10", "starting_structure": "a calculated one from the Alexandria database"}, "ground_state": {"method": "r²SCAN+rVV10", "program": "dft", "energy_above_hull_meV_per_atom": 12, "magnetic_order": "none"}, "notes_on_the_results": {"notes": ["Every transition is moved up by 1.29 eV, which makes the least direct gap 2.94 eV, as in HSE06. The band gap in HSE06 is 2.91 eV, and without phonons nothing is absorbed between the two.", "The transition across r²SCAN+rVV10's least direct gap, at Γ, is forbidden or nearly so: its Kane energy 2|p|²/m is under 0.01 eV. No transition at that point up to 3.0 eV higher has a mean Kane energy of 1 eV.", "The polarisations' onsets lie close together: their spread, from where one reaches 1 per μm to where all do, is 0.02 eV.", "Up to 10 eV, the mean ε₂, smoothed by 0.1 eV, has peaks of 1.9 at 3.8 eV, 1.7 at 4.6 eV and 2.6 at 7.5 eV.", "Sunlight (AM1.5G) offers 2.4 mA/cm² above the band gap of 2.91 eV, of which a film 500 nm thick on a mirror, with no reflection at its front, absorbs 1.2. With only the radiative loss of a perfect absorber with that gap, a film's efficiency would be 2.9%.", "Spin–orbit coupling, which is left out, narrows the least direct gap by 0.21 eV, and may move the onsets by as much. The Abbe number would be lower, with the edge so near to blue light."]}, "run_times": {"this_property": ["HSE06 single point with band energies (9 atoms, 3×3×3 k-mesh, bands at 4 k-points): 2.2 min on 16 vCPUs (Intel Xeon).", "r²SCAN+rVV10 single point with independent-particle optics (9 atoms, 75 k-points, 99 bands, k·p interpolation between the k-points): 32 s on 4 vCPUs (Intel Xeon).", "r²SCAN+rVV10 single point with independent-particle optics (9 atoms, 75 k-points, 1 k-point for the optics, 30 empty bands): 41 s on 4 vCPUs (Intel Xeon).", "Together these used 40 vCPU-minutes."]}}